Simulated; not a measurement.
{"formula": "KNbS2", "space_group": "P6_3/mmc", "property": "Bader charges", "method": {"name": "r²SCAN, with Bader's analysis of the density", "program": "our DFT code", "known_error": "In our tests on over 100 crystals, our DFT code's and VASP's mean charges of an element differed by 0.01 e in the median, and by about 0.3 e at most, in perchlorates, where our DFT code's match a calculation with all the electrons."}, "notes": ["A Bader charge is not an oxidation state: in a salt it's usually smaller, and in an alloy it also counts how the atoms share the space.", "Our own script averages the atoms' charges, and gives any maximum of the density on a bond between two like atoms of a non-metal or metalloid to those atoms."], "values": {"mean_charges_e": {"K": 0.77, "Nb": 1.55, "S": -1.16}, "mean_basin_volumes_Å3": {"K": 19.0, "Nb": 14.0, "S": 23.9}}, "structure": {"cell": {"a": 3.463, "c": 15.542}, "sites": [["K", "2a", 0, 0, 0], ["Nb", "2b", 0, 0, 0.25], ["S", "4f", "1/3", "2/3", 0.1512]], "relaxed_in": "r²SCAN", "starting_structure": "a calculated one from the Materials Project"}, "ground_state": {"method": "r²SCAN", "program": "our DFT code", "energy_above_hull_meV_per_atom": 0, "magnetic_order": "none"}, "notes_on_the_results": {"notes": ["The remaining notes are on the crystal's structure and ground state.", "At its size, the gap in r²SCAN is typically 20 to 40% too narrow, by our tests, and can be under half the real one."]}, "run_times": {"this_property": ["Our DFT code, r²SCAN single point with Bader charges (8 atoms, 363 k-points): 8 s on 4 vCPUs (AMD EPYC)."]}}